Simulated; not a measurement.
{"property": "hyperfine couplings of a paramagnetic defect, as ESR and ENDOR would see them", "host": "Hf₀.₅Zr₀.₅O₂ in hafnia's polar orthorhombic form, with Hf and Zr in alternate (001) planes", "formula": "HfZrO4", "defect": "Rh on a site of Hf", "symbol": "Rh_Hf", "charge": -2, "spin_S": "1/2", "method": "Every coupling is calculated by DFT, and not measured, in the plane-wave PAW program VASP 6.6.1 (a patched build), with the tensors as in Szász, Hornos, Marsman and Gali (Phys. Rev. B 88, 075202). Each is under its method's name: the screened hybrid HSE06; DD-PBE0, an unscreened hybrid with a share of 1/ε∞ = 0.205 of exact exchange (with ε∞ from r²SCAN in our DFT code); the meta-GGA r²SCAN; or the GGA PBEsol. With less exact exchange a trapped carrier tends to spread further. The cell has 144 sites, on r²SCAN's lattice from our DFT code, with the Γ point alone, a cutoff of 400 eV and the PAW files Hf_sv, O, Rh_sv_GW and Zr_sv_GW. The starting structure and the spin came from an earlier search over sites, shapes and spins, in r²SCAN and HSE06 in our DFT code. HSE06 relaxed it at that spin, aiming at forces under 0.05 eV/Å. Each method was then made self-consistent at that one structure and spin, from HSE06's orbitals. The contact term includes VASP's perturbative term for the core's polarisation at O and Rh, which VASP finds with a GGA's potential in every method. It leaves out the frozen core's polarisation at Hf and Zr. No quadrupole coupling is given for Hf, as the field gradient there depends too much on the PAW file or on spin–orbit coupling. The calculation is scalar-relativistic, with no spin–orbit coupling, and so has no g shift and no orbital term. It has no vibrations either. Nuclear spins, moments and abundances are from EasySpin's table, after Stone (IAEA INDC(NDS)-0658 and 0650).", "lab_check": "For transition-metal guests' own nuclei, the method missed its check against 28 measured couplings: HSE06's median error in a coupling's size was 39%, with 8 within 30%. DD-PBE0's was 39%, r²SCAN's 51% and PBEsol's 48%. Even the 16 d³ and d⁵ ions of V to Fe, which have little orbital moment, were all too small in size in HSE06, by 30 to 57%. The 5 d⁷ and d⁸ ions of Co, Ni and Cu, whose orbital term is left out, were all too large, by 15 to 216%. For nuclei other than transition-metal guests' own, the method passed its check against 73 measured couplings of 45 centres: HSE06's median error in a coupling's size was 7%, with 65 within 30%. DD-PBE0's was 7%, r²SCAN's 10% and PBEsol's 19%. HSE06's median error in 16 measured quadrupole couplings' sizes was 8%, and 58 of 71 centres had the point group of their source's model. Signs weren't checked, and many of the measured values were read from abstracts or from others' tables. Another 8 measured centres have no finished calculation.", "known_error": "In tests in HSE06 on a few centres, the largest coupling of the atom with the most spin changed by up to 7% in a cell twice as large (5 centres, in SiC, AlN, Si₃N₄ and HfO₂), by up to 3% with a higher cutoff and finer grids (9 centres), and by under 1% when relaxed further (10). In the first two of those tests, weaker couplings changed by up to 11% and 6%. All of those were at the Γ point. For five more centres in smaller cells of InGaZnO₄, In₂O₃ and ZnO, three of them at a mean-value point, the higher cutoff and finer grids changed none by over 4%. In narrower gaps the spin reaches further, and the errors are larger: for Se⁺ in Si, in PBEsol, 512 sites on a mesh changed the nearest Si's coupling by about 20%, and a weaker one by over a factor of two. Each PAW file was tested on a few small radicals or free ions, against all-electron X2C in PySCF in the same functional, with the coupling's operator by our own code. Each isotope below has VASP's error in a for the worst test with s-like spin, and for the worst with pure p or d spin, whose a comes from polarisation alone, where there was such a test. Those errors are percentages of the all-electron HSE06 value, and a positive one lies on the side away from zero. With p or d spin, much of r²SCAN's and PBEsol's difference from HSE06 in a is this error in the core's treatment, so b and the atoms' spins compare the functionals more fairly. The field gradients weren't tested in that way. Quadrupole couplings of B, Zn, Ga, Ge and In may be somewhat off. Searching 47 defects again, with three times the random moves, found a state that was over 0.1 eV lower at 5 of their 154 stable charges (3%), all in oxides.", "definitions": "Couplings are for H = S·A·I, with the state's whole spin S, and include the sign of the isotope's magnetic moment. The isotropic part a is the contact term. The axial part b is half of the dipolar principal value of largest size, so an axial tensor has a + 2b along its axis and a − b across it. At g = 2, 28.0 MHz splits a line by 1 mT. Vzz is the electric field gradient's principal value of largest size, and η is |Vxx − Vyy|/|Vzz|. In the methods other than HSE06, b and Vzz are from the principal values whose axes lie nearest to HSE06's. An atom's spin is the net spin, in electrons, of all the space that is nearer to it than to any other atom, so a vacancy's is shared among its neighbours. The parts by angular momentum are those within its PAW sphere, which misses much of a diffuse orbital and can take in some of a neighbour's. Places are in Å from the defect's middle. They and the axes are in the Cartesian frame of the primitive cell below. A small v is a vacancy.", "notes": ["Spin lies in the d shell of Rh. Except in high-spin d⁵ and octahedral d³, the missing orbital term can change its couplings by up to a factor of three, or even their sign.", "A small a of Zr is rough, and wasn't used in finding the point group. The couplings were calculated with VASP's fine grid doubled. "], "structure_in_HSE06": {"in_words": "One Rh lies 0.33 Å from a 7-fold site of Hf, with 6 O at 2.08 to 2.64 Å.", "atoms_as_element_x_y_z_spin": ["Rh 0.00 0.00 0.00 0.83", "O -1.04 1.53 -0.94 0.00", "O 1.61 0.85 -1.00 0.00", "O 1.11 -1.52 1.01 0.01", "O -1.56 -1.12 0.98 0.01", "O 0.37 0.79 2.09 0.09", "O 1.10 -1.75 -1.64 0.03", "O -1.87 -1.35 -1.65 0.01"]}, "spin_on_all_atoms_by_element": {"HSE06": {"Hf": 0.0, "O": 0.16, "Rh": 0.83, "Zr": 0.0}, "DD-PBE0": {"Hf": 0.0, "O": 0.17, "Rh": 0.83, "Zr": 0.01}, "r²SCAN": {"Hf": 0.01, "O": 0.16, "Rh": 0.82, "Zr": 0.01}, "PBEsol": {"Hf": 0.01, "O": 0.22, "Rh": 0.76, "Zr": 0.01}}, "isotopes": {"¹⁰³Rh": {"I": "1/2", "γ/2π_MHz/T": -1.348, "natural_abundance_percent": 100.0, "tests_on_radicals": {"with pure d spin": {"all_electron_a_in_HSE06_MHz": 95.3, "VASP's_error_percent": {"HSE06": 2, "r²SCAN": 7, "PBEsol": 1}}}}, "¹⁷O": {"I": "5/2", "γ/2π_MHz/T": -5.774, "Q_barn": -0.0256, "natural_abundance_percent": 0.038, "tests_on_radicals": {"with s-like spin": {"all_electron_a_in_HSE06_MHz": -275, "VASP's_error_percent": {"HSE06": 3, "r²SCAN": 15, "PBEsol": 6}}, "with pure p spin": {"all_electron_a_in_HSE06_MHz": -58.8, "VASP's_error_percent": {"HSE06": 5, "r²SCAN": 69, "PBEsol": 19}}, "VASP's_error_in_b_in_HSE06_percent": 2}}, "⁹¹Zr": {"I": "5/2", "γ/2π_MHz/T": -3.975, "Q_barn": -0.176, "natural_abundance_percent": 11.22, "tests_on_radicals": {"with pure d spin": {"all_electron_a_in_HSE06_MHz": 241, "VASP's_error_percent": {"HSE06": 16, "r²SCAN": 58}}, "with s-like spin": {"all_electron_a_in_HSE06_MHz": -255, "VASP's_error_percent": {"HSE06": -12, "r²SCAN": -9, "PBEsol": -10}}, "VASP's_error_in_b_in_HSE06_percent": 0}}, "¹⁷⁷Hf": {"I": "7/2", "γ/2π_MHz/T": 1.728, "Q_barn": 3.37, "natural_abundance_percent": 18.6, "tests_on_radicals": {"with pure d spin": "none", "with s-like spin": {"all_electron_a_in_HSE06_MHz": 511, "VASP's_error_percent": {"HSE06": 10, "r²SCAN": 10, "PBEsol": 12}}, "VASP's_error_in_b_in_HSE06_percent": -7}}}, "about_the_shells": "No symmetry was imposed on the runs. The approximate point group has those of the crystal's operations that keep the nearby atoms within 0.07 Å (0.2 Å in a flexible network, if its bonds match), and the main spins and their couplings within 15%, in HSE06 or on a mesh if one was run. Spins and tensors are averaged over it, since the supercell and its k-point often have less symmetry than the defect. Where they split like nuclei by more than that, the group found is too low. A shell is the nuclei of one element that lie about as far from the defect's middle and whose principal values match within about 5% of the largest, by symmetry or by chance. Its values are their mean, and its place, neighbours and axis are those of one of them. Only the defect's own atoms, those with the most spin and the most strongly coupled are given, and none that lies nearly as close to the defect's image in the next cell. The values are for one frozen structure, whose spin can be gathered on fewer atoms than ESR finds. A real centre that hops or tunnels between like distortions shows their average, and one on another of the host's sites may differ.", "approximate_point_group": "C1", "shells": [{"nucleus": "¹⁰³Rh", "count": 1, "role": "the defect's own and the one with the most spin in HSE06", "place_Å": "0.00 0.00 0.00", "neighbours": "5 O at 2.08 to 2.26 Å", "spin_on_each_atom": {"HSE06": 0.834, "DD-PBE0": 0.826, "r²SCAN": 0.825, "PBEsol": 0.763}, "spin_in_its_sphere_in_HSE06": {"s": 0.009, "p": 0.003, "d": 0.777}, "isotropic_a_MHz": {"HSE06": 6.02, "DD-PBE0": 4.45, "PBEsol": -17.2}, "core's_part_of_a_in_HSE06_MHz": 15.1, "axial_b_MHz": {"HSE06": -23.5, "DD-PBE0": -23.4, "r²SCAN": -21.4, "PBEsol": -22.6}, "principal_values_in_HSE06_MHz": [-41.0, 40.6, 18.5], "axis_of_b_in_HSE06": "0.11 0.52 0.85"}, {"nucleus": "¹⁷O", "count": 1, "place_Å": "0.37 0.79 2.09", "from_the_nearest_atom_with_the_most_spin_Å": 2.26, "neighbours": "2 Zr at 1.96 to 2.05 Å and 1 Rh at 2.26 Å", "spin_on_each_atom": {"HSE06": 0.086, "DD-PBE0": 0.088, "r²SCAN": 0.093, "PBEsol": 0.105}, "spin_in_its_sphere_in_HSE06": {"s": 0.008, "p": 0.068}, "isotropic_a_MHz": {"HSE06": -64.8, "DD-PBE0": -64.3, "r²SCAN": -69.7, "PBEsol": -62.2}, "core's_part_of_a_in_HSE06_MHz": 10.8, "axial_b_MHz": {"HSE06": -13.8, "DD-PBE0": -14.1, "r²SCAN": -14.8, "PBEsol": -15.9}, "principal_values_in_HSE06_MHz": [-92.4, -51.1, -50.8], "axis_of_b_in_HSE06": "0.18 0.25 0.95", "quadrupole_coupling_eQVzz/h_MHz": {"HSE06": -1.65, "DD-PBE0": -1.71, "r²SCAN": -1.72, "PBEsol": -2.16}, "η_in_HSE06": 0.75}, {"nucleus": "¹⁷O", "count": 1, "place_Å": "1.10 -1.75 -1.64", "from_the_nearest_atom_with_the_most_spin_Å": 2.64, "neighbours": "2 Zr at 2.05 to 2.17 Å and 1 Hf at 2.09 Å", "spin_on_each_atom": {"HSE06": 0.031, "DD-PBE0": 0.032, "r²SCAN": 0.034, "PBEsol": 0.039}, "spin_in_its_sphere_in_HSE06": {"s": 0.002, "p": 0.019}, "isotropic_a_MHz": {"HSE06": -21.3, "DD-PBE0": -21.5, "r²SCAN": -24.2, "PBEsol": -22.7}, "core's_part_of_a_in_HSE06_MHz": 2.96, "axial_b_MHz": {"HSE06": -4.27, "DD-PBE0": -4.39, "r²SCAN": -4.74, "PBEsol": -5.05}, "principal_values_in_HSE06_MHz": [-29.9, -17.1, -17.0], "axis_of_b_in_HSE06": "-0.55 0.70 0.46", "quadrupole_coupling_eQVzz/h_MHz": {"HSE06": 1.51, "DD-PBE0": 1.47, "r²SCAN": 1.42, "PBEsol": 1.24}, "η_in_HSE06": 0.97}, {"nucleus": "¹⁷O", "count": 1, "place_Å": "-1.87 -1.35 -1.65", "from_the_nearest_atom_with_the_most_spin_Å": 2.83, "neighbours": "1 Hf at 2.03 Å and 2 Zr at 2.03 to 2.12 Å", "spin_on_each_atom": {"HSE06": 0.014, "DD-PBE0": 0.014, "r²SCAN": 0.015, "PBEsol": 0.016}, "spin_in_its_sphere_in_HSE06": {"s": 0.001, "p": 0.006}, "isotropic_a_MHz": {"HSE06": -10.7, "DD-PBE0": -10.9, "r²SCAN": -12.1, "PBEsol": -11.5}, "core's_part_of_a_in_HSE06_MHz": 0.86, "axial_b_MHz": {"HSE06": -1.63, "DD-PBE0": -1.65, "r²SCAN": -1.76, "PBEsol": -1.71}, "principal_values_in_HSE06_MHz": [-13.9, -9.08, -9.03], "axis_of_b_in_HSE06": "0.80 0.41 0.43", "quadrupole_coupling_eQVzz/h_MHz": {"HSE06": 0.85, "DD-PBE0": 0.85, "r²SCAN": 0.88, "PBEsol": 0.85}, "η_in_HSE06": 0.69}, {"nucleus": "¹⁷O", "count": 1, "place_Å": "1.11 -1.52 1.01", "from_the_nearest_atom_with_the_most_spin_Å": 2.13, "neighbours": "1 Hf at 2.13 Å, 1 Rh at 2.13 Å and 2 Zr at 2.15 to 2.22 Å", "spin_on_each_atom": {"HSE06": 0.005, "DD-PBE0": 0.005, "r²SCAN": 0.003, "PBEsol": 0.009}, "spin_in_its_sphere_in_HSE06": {"s": 0.001, "p": 0.004}, "isotropic_a_MHz": {"HSE06": -10.3, "DD-PBE0": -10.4, "r²SCAN": -10.2, "PBEsol": -11.3}, "core's_part_of_a_in_HSE06_MHz": 0.53, "axial_b_MHz": {"HSE06": -1.66, "DD-PBE0": -1.71, "r²SCAN": -1.28, "PBEsol": -2.13}, "principal_values_in_HSE06_MHz": [-13.6, -8.73, -8.47], "axis_of_b_in_HSE06": "-0.54 0.70 -0.47", "quadrupole_coupling_eQVzz/h_MHz": {"HSE06": -1.83, "DD-PBE0": -1.89, "r²SCAN": -1.98, "PBEsol": -2.26}, "η_in_HSE06": 0.34}, {"nucleus": "¹⁷O", "count": 1, "place_Å": "-1.56 -1.12 0.98", "from_the_nearest_atom_with_the_most_spin_Å": 2.15, "neighbours": "2 Zr at 2.14 to 2.22 Å, 1 Rh at 2.15 Å and 1 Hf at 2.22 Å", "spin_on_each_atom": {"HSE06": 0.005, "DD-PBE0": 0.005, "r²SCAN": 0.003, "PBEsol": 0.009}, "spin_in_its_sphere_in_HSE06": {"s": 0.001, "p": 0.002}, "isotropic_a_MHz": {"HSE06": -9.01, "DD-PBE0": -9.05, "r²SCAN": -8.63, "PBEsol": -8.94}, "core's_part_of_a_in_HSE06_MHz": 0.29, "axial_b_MHz": {"HSE06": -1.3, "DD-PBE0": -1.34, "r²SCAN": -0.97, "PBEsol": -1.7}, "principal_values_in_HSE06_MHz": [-11.6, -7.81, -7.61], "axis_of_b_in_HSE06": "0.75 0.53 -0.39", "quadrupole_coupling_eQVzz/h_MHz": {"HSE06": -1.76, "DD-PBE0": -1.81, "r²SCAN": -1.86, "PBEsol": -2.17}, "η_in_HSE06": 0.76}, {"nucleus": "⁹¹Zr", "count": 1, "place_Å": "-0.50 2.53 2.36", "from_the_nearest_atom_with_the_most_spin_Å": 3.49, "neighbours": "7 O at 1.96 to 2.29 Å", "spin_on_each_atom": {"HSE06": 0.003, "DD-PBE0": 0.004, "r²SCAN": 0.005, "PBEsol": 0.007}, "spin_in_its_sphere_in_HSE06": {"d": 0.003}, "isotropic_a_MHz": {"HSE06": 1.29, "DD-PBE0": 1.42, "r²SCAN": 1.47, "PBEsol": 1.66}, "axial_b_MHz": {"HSE06": -0.41, "DD-PBE0": -0.44, "r²SCAN": -0.51, "PBEsol": -0.74}, "principal_values_in_HSE06_MHz": [2.07, 1.33, 0.48], "quadrupole_coupling_eQVzz/h_MHz": {"HSE06": -42.7, "DD-PBE0": -42.6, "r²SCAN": -41.8, "PBEsol": -41.9}, "η_in_HSE06": 0.89}, {"nucleus": "¹⁷⁷Hf", "count": 1, "place_Å": "2.49 -2.51 -0.28", "from_the_nearest_atom_with_the_most_spin_Å": 3.55, "neighbours": "7 O at 2.07 to 2.24 Å", "spin_on_each_atom": {"HSE06": 0.0, "DD-PBE0": 0.0, "r²SCAN": 0.0, "PBEsol": 0.001}, "isotropic_a_MHz": {"HSE06": -1.1, "DD-PBE0": -1.12, "r²SCAN": -1.3, "PBEsol": -1.35}, "axial_b_MHz": {"HSE06": 0.2, "DD-PBE0": 0.21, "r²SCAN": 0.22, "PBEsol": 0.28}, "principal_values_in_HSE06_MHz": [-1.4, -1.2, -0.7], "axis_of_b_in_HSE06": "-0.11 0.07 0.99"}], "agreement_between_methods": {"about": "Each is against HSE06. The overlap is 1 − Σ|s − s′|/Σ(|s| + |s′|) over all atoms, and is 1 where their spins are the same. The counts and the mean are over the shells above that have a principal value of 5 MHz or more in HSE06, and the mean is of the changes' sizes, in the principal value whose axis lies nearest to that of HSE06's largest. DD-PBE0 has nearly HSE06's share of exact exchange in this host, so their agreement is little test.", "DD-PBE0": {"overlap_of_the_atoms'_spins": 0.99, "shells_with_the_same_sign_of_a": "6 of 6", "same_strongest_shell": true, "mean_change_in_the_largest_principal_value_percent": 2}, "r²SCAN": {"overlap_of_the_atoms'_spins": 0.98, "shells_with_the_same_sign_of_a": "6 of 6", "same_strongest_shell": true, "mean_change_in_the_largest_principal_value_percent": 14}, "PBEsol": {"overlap_of_the_atoms'_spins": 0.93, "shells_with_the_same_sign_of_a": "5 of 6", "same_strongest_shell": true, "mean_change_in_the_largest_principal_value_percent": 15}}, "host_crystal": {"space_group": "Pc", "primitive_cell_Å": ["0.0000 5.0511 0.0000", "-0.0077 0.0000 5.0781", "5.2654 0.0000 -0.0080"], "supercell_matrix": [[-2, 1, -1], [1, -2, -1], [-1, -2, 1]], "nearest_image_Å": 12.5}, "run_times": ["a rough start in PBEsol or PBEsol+U, an HSE06 relaxation, and the couplings in HSE06 and then in the three other methods, in VASP (144 atoms): 7,871 s on 16 vCPUs (Intel Xeon)."]}